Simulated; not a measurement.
{"film": "Rh", "face": "Rh(111)", "precursor": "Rh(C2H4)2(acac)", "co_reactants": ["H2O2"], "abbreviations": {"Hacac": "acetylacetone (enol), C5H8O2", "acac": "acetylacetonate, C5H7O2"}, "about": "A calculated cycle of thermal atomic layer deposition (ALD), in growth on one face of the film itself, so it says nothing of nucleation on another material. Its values are calculated, and use a measurement only where they say so. The precursor and the process may never have been tried, and volatility wasn't calculated. * marks an adsorbed species, (g) a gas and (s) a solid. Formulas show which atoms are joined, and no multiple bonds.", "caveat": "In rev-vdW-DF2's tests of this slab with Cl, CO and an adatom, a finer k-mesh than the energies' moved an energy of adsorption by up to 0.01 eV (0.6%), a wider cell (where the site was the same) by 0.04 eV (2.1%), and more held layers by 0.06 eV (3.0%), where the percentages are of those energies' mean size. The clean slab has no moment in rev-vdW-DF2, but r²SCAN+rVV10 has a magnetic state that is 3 meV an atom lower, which isn't used.", "series": ["Thermal ALD on Rh(111) with H2O2, in which the metal's precursor changes", "Thermal ALD on Rh(111) from Rh(C2H4)2(acac), in which the co-reactant changes", "Thermal ALD from Rh(C2H4)2(acac) and H2O2, in which the film or its face changes"], "conditions": "Rh(C2H4)2(acac) at 10 Pa for 2 s, then H2O2 at 100 Pa for 10 s, each followed by 5 s in vacuum.", "method": {"slab": "The slab was cut from the crystal at rev-vdW-DF2's lattice (a = 3.811 Å), and is 6.6 Å thick, with its lowest 50% of atoms held.", "dft": "Plane-wave PAW DFT in our DFT code. Each adsorbed fragment and each step was calculated alone on a slab about 11 to 14 Å wide. Learned potentials proposed poses and paths, and rev-vdW-DF2 gave the structures and the adsorbates' harmonic vibrations. r²SCAN+rVV10, optB88-vdW and RPBE are single points on those. optB88-vdW is close kin to rev-vdW-DF2, so their agreement shows little. RPBE has no dispersion, and can leave a molecule unbound on those structures, which acts as a false barrier to its landing, so its kinetics means little for bulky precursors.", "network": "The steps were listed by rule: the loss of each ligand, the scissions of small fragments, chosen transfers of H and of ligands, and the ways to volatile products. A step outside that list may be faster. A metal complex or silane that any of our cycles doses is taken only in the pose in which it lands, even where a step makes it on the face. Some have a form that is lower by 0.2 to about 2 eV, so such a step can be far too slow. A larger ligand breaks down only by the one or two routes that a rough search with the learned potential PET-MAD found easiest, and takes H in one order. That choice matters: for one Ru precursor, adding other cycles' carbon fragments cut the growth 7 to 600 times, and the precursor's own deposition thousands of times.", "rates": "Harmonic transition-state theory, on the adsorbates' own modes less a saddle's lowest, with those under 50 cm⁻¹ raised to that, and ideal gases with their full entropy. There's no tunnelling, and equivalent paths count once. Diffusion and a molecule's landing in its adsorbed state are assumed to have no barrier. An atom joins or leaves a solid, with no barrier, as a bare adatom. On a flat face a lone one usually lies well above the solid, so the last ligand may leave more easily at a real step or island. A metal atom can also do so with one of the face's O, as at a kink, and in a further run with one halogen. Either can give etching, which may or may not be real. Where DFT's layers of a compound film's own elements, or of Al or Zn, gather into islands, atoms also pass straight between those and the solids, which can speed etching as well as growth, though a step's values are a lone adatom's. Other atoms first have to leave theirs.", "simulation": "Our own mean-field rate equations, with 15 sites a nm² and nothing fitted to measurements, ran from the clean face for up to 100 cycles. Residues can go on building up for thousands, so even a growth that isn't marked as still changing may later fall, or stop. By-products never return, one with a metal, Si or B but no C or H leaves no faster than its vapour pressure in that functional allows (where it isn't also a reactant, and the calculated solids and 100 Pa of O2 can make it up; RPBE's is often many powers of ten above the others', and can give false etching), and the face keeps its structure. In a cycle, residues stay on top and block the face, and a solid that their chemical potentials favour is only noted. The precursor was also run by itself, on the steps that all its cycles on this face share, and once more with its metal's carbides, nitrides, oxides and phosphides free to grow and one atomic layer of the film within reach. Any carbon of its own can also become graphite, with no barrier, in a third such run, and in no other. In those three its own O, and its N except on a nitride, are crowded as its other fragments are. No other solid has a surface of its own, so the model can miss the growth of an oxide that ends a real window. The cycles ended sooner only where they repeated exactly, or were very slow to integrate. Any others are marked as still changing if their deposit varied by over 5% plus 0.005 atoms a nm² in the last 30, unless they swing. A swing's mean can depend on the time steps. Bare foreign adatoms that are under 1e-20 a site name no solid, unless the face also holds islands of them, or bare carbon chains.", "crowding": "A fragment's binding weakens as in DFT's layers of it, or of one with the same two or more atoms other than H, and steeply beyond the densest, which a small cell can make too sharp for a large ligand. Any other, and NH3, is raised by the layer's spreading pressure times its van der Waals footprint, and if it's volatile by at most its binding. Any attraction in DFT's layers is left out, unless single atoms gather into islands. A gas with a calculated vapour pressure counts as volatile above 1e-4 Pa, a sharp switch that can itself start or stop the growth. Only this cycle's own layers lend their curves, so another cycle on this face may crowd the same fragment differently. A molecule that may lie on top of the layer takes almost no room, so one that evaporates slowly can pile up past a layer. A metal complex's saddle is raised as its reactants are, and any other by the mean of its two sides. There are no hydrogen bonds between unlike species, so NH3 and H2O are hindered too much. In 5678 of our rev-vdW-DF2 calculations of a fragment or a saddle in a layer of another, made after this rule was chosen, the mean rise was 0.52 eV, and 0.80 eV by this rule, whose mean error was 0.50 eV (77% of the rises' mean size). 40% of those layers were of O, CO, Cl or F, and 75% on pure metals. A full layer can jam, since a step's products need their whole size in it, which can give a false lack of growth. Growth can be very sensitive to those sizes: making one residue 7% smaller cut one cycle's a hundredfold, and giving fragments that differ only in H their own sizes, in place of one, moved some onsets by over 200 K, in several functionals alike. The model also assumes that H crowds only H, that bare metal atoms crowd only each other, that a co-reactant's own O, N, halogen, Si, B, Al or Zn species crowd only each other (but for O beside a halide or oxide precursor), and that all the rest crowd each other. In DFT's layers those groups do crowd each other. The assumption stands in for a real layer's defects and for reactions on top of it, so the groups' amounts can add up to more than a real face holds. One further run has a single group. Where a layer was calculated in two cells, and its lone fragment binds more strongly in the wider one than in the narrower, that gain is left out, as is any smaller repulsion."}, "checks_against_measurements": ["This model missed our pass mark against published processes (70% of each outcome right, and temperatures within 50 K, better than guessing their median and 75% in order). So did an earlier version, whose cases guided its changes. It ran at its own doses, on flat faces, and is fitted to no case, but wasn't built blind to any. Growth counted, self-limited or not, at any temperature that the paper tried, unless one foreign solid stayed favoured. The figures are rev-vdW-DF2's. Its new cases are too few for a pass. Of 6 processes that grew the metal, it grew it in 3, but all of those are just old cases with one more dose. In 6 that grew an oxide or a nitride, it grew no metal, but nothing else either. For 7 precursors, its temperatures of decomposition were a mean 219 K from the published ones (42% of the absolute temperature; +162 K with its sign), or 120 K (23%; +40 K) if their carbon can become graphite, against 85 K for guessing their median. Many of the published ones are only upper bounds, and one is disputed. On the old cases, which are no test of the changes, it grew the metal in 19 of the 24 that did (RPBE in 4, and rev-vdW-DF2 in 2 if every adsorbate crowds every other), and wrongly in 3 of the 11 that didn't. It was off by 78 K (16%; +58 K) in 18 lowest reported temperatures of growth, against 47 K for guessing, and by 267 K (50%; +255 K) in 8 of decomposition, or 126 K (24%; +37 K) with graphite, against 86 K. Temperatures outside 50 to 650 °C count as those ends, and without graphite 9 of the 15 precursors didn't decompose below 650 °C. Most of the processes that grew the metal burn the ligands of Ru, Rh or Ir, and none confirms the model's growth from a chloride, or of a silicide or an aluminide.", "Against the tabulated enthalpies of 26 whole reactions of 12 precursors (halides, carbonyls and RuO₄), for each molecule of precursor, the mean absolute error was 1.57 eV (47% of the mean size) in rev-vdW-DF2, 1.59 (47%) in r²SCAN+rVV10, 1.94 (57%) in optB88-vdW and 1.76 (52%) in RPBE. Every one was too far uphill in every method, so the methods' spread doesn't show this error. VASP repeated three of them in all but RPBE, and was a further 0.05 to 0.36 eV uphill (2% to 13% of the error). In rev-vdW-DF2, 93 differences between them of over 0.3 eV (5.1 on average) were 15% off, and 95% had the right sign. So rev-vdW-DF2 missed our pass mark (0.5 eV and 15%). For 3 that burn two precursors' ligands, the mean absolute error was 5.53 eV (8.9% of the mean size) in rev-vdW-DF2, 4.46 (7.1%) in r²SCAN+rVV10, 5.67 (9.1%) in optB88-vdW and 4.88 (7.8%) in RPBE. So rev-vdW-DF2 missed our pass mark (the same).", "Against 15 barriers of small molecules on Ru, Rh, Ir and NiAl, derived from measurements (three are those of functionals that match molecular beams, one of them RPBE), the mean absolute error was 0.41 eV (46% of the mean size) in rev-vdW-DF2, 0.50 (55%) in r²SCAN+rVV10, 0.35 (39%) in optB88-vdW and 0.16 (18%) in RPBE. On average rev-vdW-DF2 put the 7 from the gas 0.56 eV (77%) too low, the 5 splittings on the surface 0.29 eV (31%) too low and the 3 recombinations 0.28 eV (22%) too high. In rev-vdW-DF2, 29 differences between them of over 0.2 eV (0.87 on average) were 58% off, and 86% had the right sign. So rev-vdW-DF2 missed our pass mark (0.2 eV and 25%, with differences under 50% off and 85% right in sign). RPBE met it. Trends between faces are barely tested. No measured case had a halogen, a precursor or a large ligand, or was on Mo or a silicide.", "Against 9 binding energies of H, O and small molecules on Ru, Rh and Ir, derived from measurements, the mean absolute error was 0.33 eV (29% of the mean size) in rev-vdW-DF2, 0.49 (43%) in r²SCAN+rVV10, 0.33 (29%) in optB88-vdW and 0.29 (25%) in RPBE. In rev-vdW-DF2, all of them were too strong. RPBE's error is mostly that of NH₃ and two alkanes, which it binds too weakly or not at all. In rev-vdW-DF2, 7 differences between them of over 0.2 eV (0.61 on average) were 25% off, and 100% had the right sign. So rev-vdW-DF2 missed our pass mark (0.2 eV and 25%, with differences under 50% off and 85% right in sign). Trends between faces are barely tested. No measured case had a halogen, a precursor or a large ligand, or was on Mo or a compound."], "this_network": {"fragments": 67, "steps": {"with a saddle": 123, "with no saddle on their lowest proposed path": 1, "with an estimated top": 6, "left out for want of a value": 1}, "layers": 12, "left_out": ["CH2* + O* → CH* + OH*"]}, "how_steps_are_given": "Each functional's list is the reaction energy and the barrier (electronic, in eV), and log10 of the rate constant per second at 200, 300 and 400 °C. All are for the bare face, and count from reactants that lie apart, so crowding changes them. A rate is the constant times each reactant's coverage, and a landing's is for one site at its dose's pressure. The bonds and the prefactor are rev-vdW-DF2's, and the prefactor goes with the electronic barrier at 300 °C. The lists of fastest steps rank only scissions, chosen transfers and desorption, and not additions or most other reverse steps, which may be faster.", "cycle": {"simulation": "rev-vdW-DF2's at 300 °C", "outcome": "self-limited growth", "its last cycle's balance for each Rh atom, to two figures, without traces but with side reactions, which an endless supply of gas can make huge": "Rh(C2H4)2(acac)(g) + 35 H2O2(g) → Rh(s) + 1.1 C2H4(g) + 5.2 CO2(g) + 1.6 CO(g) + 4.5 H2(g) + 12 O2(g) + 36 H2O(g)", "route": "One closed route along that cycle's net flows, for one unit of Rh. Others run beside it, so its net reaction needn't be the balance.", "net": {"reaction": "Rh(C2H4)2(acac)(g) + 47/2 H2O2(g) → Rh(s) + 9 CO2(g) + 31 H2O(g)", "electronic energy, and free energy at 200, 300 and 400 °C with each gas at 1 bar, in eV": {"rev-vdW-DF2": [-73.09, -83.58, -85.66, -87.67], "r²SCAN+rVV10": [-75.53, -86.03, -88.1, -90.11], "optB88-vdW": [-72.78, -83.28, -85.35, -87.36], "RPBE": [-75.16, -85.65, -87.72, -89.74]}, "agreement": "The functionals agree on the sign at 300 °C, where they differ by up to 2.75 eV, or 3% of its mean size.", "by_other_methods": {"about": "Enthalpy at 298 K, partly from measurement. The gases and the solid's free atoms are in each method, in Gaussians, with rev-vdW-DF2's vibrations. The atoms condense by their elements' measured enthalpies of sublimation (CRC Handbook, 2000), and a compound forms from its elements in rev-vdW-DF2. It has no spin–orbit coupling, whose lowering of a heavy atom would put deposition further downhill. No rate or simulation uses it. Against the tabulated enthalpies of 12 reductions of gaseous halides and oxides by H₂, the mean absolute error was 0.46 eV (20% of the mean size) in ωB97M-V, 0.55 (23%) in ωB97M(2) and 0.35 (15%) in CCSD(T). So ωB97M-V missed our pass mark (0.5 eV and 15%). On the 26 reactions by which the slabs' methods were checked, the mean absolute error was 0.72 eV (21% of the mean size) in ωB97M-V, 0.85 (25%) in ωB97M(2) and 0.32 (9.4%) in CCSD(T). On the 3 that burn ligands, the mean absolute error was 1.68 eV (2.7% of the mean size) in ωB97M-V, 1.68 (2.7%) in ωB97M(2) and 0.32 (2.1%) in CCSD(T) (on the 1 that gave a value). No scored case had Rh or Ir.", "enthalpy_at_25_°C_eV": {"CCSD(T)": -78.98, "ωB97M-V": -77.86, "ωB97M(2)": -78.67}}}, "doses": [{"dose": "Rh(C2H4)2(acac)", "sum": "Rh(C2H4)2(acac)(g) + 15/2 O* → Rh(s) + 2 CO2(g) + 11/2 H2O(g) + 2 CHC* + 2 CH* + C*", "steps": [{"step": "Rh(C2H4)2(acac)(g) → Rh(C2H4)2(acac)*", "rev-vdW-DF2": [-2.46, 0.0, 3.7, 3.7, 3.6], "r²SCAN+rVV10": [-3.12, 0.0, 3.7, 3.7, 3.6], "optB88-vdW": [-2.48, 0.0, 3.7, 3.7, 3.6], "RPBE": [0.47, 0.47, -8.3, -7.4, -6.8]}, {"step": "Rh(C2H4)2(acac)* → Rh(CH3C(O)CHC(CH2)O)(C2H4)2* + H*", "rev-vdW-DF2": [-0.34, 0.45, 9.5, 10.1, 10.5], "r²SCAN+rVV10": [-0.42, 0.39, 10.1, 10.6, 10.9], "optB88-vdW": [-0.22, 0.54, 8.4, 9.2, 9.8], "RPBE": [-0.2, 0.55, 8.3, 9.1, 9.7], "bonds_at_the_saddle": "C–H 1.40 Å", "log10_prefactor": 14.0}, {"step": "Rh(CH3C(O)CHC(CH2)O)(C2H4)2* → Rh(C2H4)2* + CH3C(O)CHC(CH2)O*", "rev-vdW-DF2": [0.05, 0.43, 9.0, 9.8, 10.4], "r²SCAN+rVV10": [0.03, 0.37, 9.6, 10.3, 10.8], "optB88-vdW": [0.04, 0.36, 9.7, 10.4, 10.9], "RPBE": [-0.23, 0.31, 10.2, 10.8, 11.2], "bonds_at_the_saddle": "Rh–O 2.47 Å", "log10_prefactor": 13.6}, {"step": "CH3C(O)CHC(CH2)O* → CH2C(O)CHC(CH2)O* + H*", "rev-vdW-DF2": [-0.4, 0.26, 10.7, 10.9, 11.1], "r²SCAN+rVV10": [-0.52, 0.2, 11.3, 11.4, 11.6], "optB88-vdW": [-0.29, 0.39, 9.3, 9.8, 10.2], "RPBE": [-0.12, 0.52, 7.9, 8.7, 9.2], "bonds_at_the_saddle": "C–H 1.44 Å", "log10_prefactor": 13.2}, {"step": "CH2C(O)CHC(CH2)O* → CH2C(O)CHC(CH)O* + H*", "rev-vdW-DF2": [0.54, 1.13, 3.2, 5.1, 6.4], "r²SCAN+rVV10": [0.63, 1.24, 2.0, 4.1, 5.5], "optB88-vdW": [0.62, 1.2, 2.4, 4.4, 5.8], "RPBE": [0.38, 0.99, 4.7, 6.3, 7.4], "bonds_at_the_saddle": "C–H 1.58 Å", "log10_prefactor": 15.0}, {"step": "CH2C(O)CHC(CH)O* → CH2C(O)CHCO* + CH*", "rev-vdW-DF2": [-0.68, 0.52, 7.8, 8.7, 9.4], "r²SCAN+rVV10": [-0.86, 0.52, 7.8, 8.7, 9.4], "optB88-vdW": [-0.59, 0.6, 7.0, 8.1, 8.8], "RPBE": [-0.45, 0.65, 6.4, 7.6, 8.4], "bonds_at_the_saddle": "C–C 1.82 Å", "log10_prefactor": 13.3}, {"step": "Rh(C2H4)2* → Rh(C2H4)* + C2H4*", "rev-vdW-DF2": [-0.11, 0.09, 11.3, 11.4, 11.5], "r²SCAN+rVV10": [-0.08, 0.11, 11.2, 11.4, 11.5], "optB88-vdW": [-0.11, 0.11, 11.2, 11.3, 11.4], "RPBE": [-0.23, 0.16, 10.7, 10.9, 11.1], "bonds_at_the_saddle": "Rh–C 2.60 Å", "log10_prefactor": 12.3}, {"step": "CH2C(O)CHCO* → CH2C(CH)O* + CO*", "rev-vdW-DF2": [-0.26, 0.82, 5.4, 6.9, 7.9], "r²SCAN+rVV10": [-0.28, 0.91, 4.4, 6.1, 7.3], "optB88-vdW": [-0.23, 0.81, 5.5, 7.0, 8.0], "RPBE": [-0.44, 0.6, 7.7, 8.8, 9.6], "bonds_at_the_saddle": "C–C 1.83 Å", "log10_prefactor": 14.1}, {"step": "CH2C(CH)O* → CH2C(C)O* + H*", "rev-vdW-DF2": [-0.1, 0.45, 10.3, 10.9, 11.4], "r²SCAN+rVV10": [-0.17, 0.56, 9.1, 10.0, 10.6], "optB88-vdW": [-0.02, 0.47, 10.1, 10.8, 11.3], "RPBE": [-0.04, 0.23, 12.6, 12.9, 13.1], "bonds_at_the_saddle": "C–H 1.55 Å", "log10_prefactor": 14.9}, {"step": "CH2C(C)O* → CH2CO* + C*", "rev-vdW-DF2": [-0.29, 0.55, 8.4, 9.3, 10.0], "r²SCAN+rVV10": [-0.39, 0.65, 7.3, 8.5, 9.3], "optB88-vdW": [-0.27, 0.54, 8.5, 9.4, 10.1], "RPBE": [-0.27, 0.39, 10.1, 10.8, 11.2], "bonds_at_the_saddle": "C–C 1.99 Å", "log10_prefactor": 14.2}, {"step": "Rh(C2H4)* → Rh* + C2H4*", "rev-vdW-DF2": [0.35, 0.52, 6.8, 7.7, 8.4], "r²SCAN+rVV10": [0.32, 0.46, 7.4, 8.2, 8.8], "optB88-vdW": [0.35, 0.52, 6.7, 7.7, 8.3], "RPBE": [0.61, 0.83, 3.4, 4.9, 6.0], "bonds_at_the_saddle": "Rh–C 2.78 Å", "log10_prefactor": 12.3}, {"step": "CH2CO* → CHCO* + H*", "rev-vdW-DF2": [-0.17, 0.5, 9.6, 10.3, 10.8], "r²SCAN+rVV10": [-0.14, 0.56, 8.9, 9.7, 10.3], "optB88-vdW": [-0.12, 0.55, 9.0, 9.8, 10.4], "RPBE": [-0.26, 0.4, 10.6, 11.2, 11.6], "bonds_at_the_saddle": "C–H 1.54 Å", "log10_prefactor": 14.7}, {"step": "C2H4* → CH2CH* + H*", "times": "2", "rev-vdW-DF2": [-0.07, 0.45, 9.0, 9.5, 9.9], "r²SCAN+rVV10": [-0.17, 0.44, 9.0, 9.6, 10.0], "optB88-vdW": [0.08, 0.56, 7.8, 8.6, 9.1], "RPBE": [0.13, 0.62, 7.2, 8.1, 8.7], "bonds_at_the_saddle": "C–H 1.61 Å", "log10_prefactor": 13.5}, {"step": "CHCO* → CO* + CH*", "rev-vdW-DF2": [-1.19, 0.24, 11.0, 11.4, 11.7], "r²SCAN+rVV10": [-1.33, 0.2, 11.4, 11.8, 12.0], "optB88-vdW": [-1.13, 0.32, 10.1, 10.7, 11.0], "RPBE": [-1.11, 0.31, 10.2, 10.8, 11.1], "bonds_at_the_saddle": "C–C 1.59 Å", "log10_prefactor": 13.5}, {"step": "CH2CH* → C2H2* + H*", "times": "2", "rev-vdW-DF2": [-0.42, 0.22, 11.4, 11.7, 11.9], "r²SCAN+rVV10": [-0.46, 0.21, 11.4, 11.7, 11.9], "optB88-vdW": [-0.37, 0.27, 10.8, 11.2, 11.5], "RPBE": [-0.35, 0.28, 10.8, 11.1, 11.4], "bonds_at_the_saddle": "C–H 1.50 Å", "log10_prefactor": 13.6}, {"step": "C2H2* → CHC* + H*", "times": "2", "rev-vdW-DF2": [0.27, 0.97, 4.6, 6.2, 7.3], "r²SCAN+rVV10": [0.17, 0.93, 5.1, 6.6, 7.7], "optB88-vdW": [0.4, 1.09, 3.3, 5.1, 6.4], "RPBE": [0.39, 1.09, 3.3, 5.1, 6.4], "bonds_at_the_saddle": "C–H 1.61 Å", "log10_prefactor": 14.7}, {"step": "Rh* → Rh(s)", "reaction_energy_eV": {"rev-vdW-DF2": -1.55, "r²SCAN+rVV10": -1.62, "optB88-vdW": -1.47, "RPBE": -1.36}}, {"step": "CO* + O* → CO2*", "times": "2", "rev-vdW-DF2": [0.95, 1.43, -2.1, 0.6, 2.5], "r²SCAN+rVV10": [1.12, 1.54, -3.2, -0.3, 1.7], "optB88-vdW": [0.86, 1.39, -1.6, 1.0, 2.9], "RPBE": [0.38, 1.36, -1.2, 1.3, 3.1], "bonds_at_the_saddle": "O–C 1.78 Å", "log10_prefactor": 13.2}, {"step": "CO2* → CO2(g)", "times": "2", "rev-vdW-DF2": [0.17, 0.17, 12.3, 12.4, 12.5], "r²SCAN+rVV10": [0.27, 0.27, 11.3, 11.6, 11.8], "optB88-vdW": [0.23, 0.23, 11.7, 11.9, 12.1], "RPBE": [-0.11, 0.0, 13.0, 13.1, 13.1], "log10_prefactor": 14.0}, {"step": "H* + O* → OH*", "times": "11", "rev-vdW-DF2": [0.29, 1.29, 0.6, 2.9, 4.5], "r²SCAN+rVV10": [0.29, 1.4, -0.6, 1.9, 3.7], "optB88-vdW": [0.25, 1.3, 0.4, 2.8, 4.4], "RPBE": [0.3, 1.27, 0.8, 3.1, 4.7], "bonds_at_the_saddle": "O–H 1.36 Å", "log10_prefactor": 14.2}, {"step": "2 OH* → H2O* + O*", "times": "11/2", "rev-vdW-DF2": [-0.26, 0.11, 12.1, 12.2, 12.2], "r²SCAN+rVV10": [-0.11, 0.26, 10.5, 10.9, 11.1], "optB88-vdW": [-0.26, 0.11, 12.1, 12.2, 12.2], "RPBE": [-0.53, 0.0, 13.0, 13.1, 13.1], "bonds_at_the_saddle": "O–H 1.32 Å, H–O 1.14 Å", "log10_prefactor": 13.2}, {"step": "H2O* → H2O(g)", "times": "11/2", "rev-vdW-DF2": [0.5, 0.5, 10.1, 10.8, 11.3], "r²SCAN+rVV10": [0.64, 0.64, 8.6, 9.6, 10.2], "optB88-vdW": [0.51, 0.51, 10.0, 10.7, 11.2], "RPBE": [0.08, 0.08, 13.0, 13.1, 13.1], "log10_prefactor": 15.2}]}, {"dose": "H2O2", "sum": "47/2 H2O2(g) + 2 CHC* + 2 CH* + C* → 7 CO2(g) + 51/2 H2O(g) + 15/2 O*", "steps": [{"step": "H2O2(g) → H2O2*", "times": "47/2", "rev-vdW-DF2": [-0.63, 0.0, 5.1, 5.1, 5.1], "r²SCAN+rVV10": [-0.79, 0.0, 5.1, 5.1, 5.1], "optB88-vdW": [-0.66, 0.0, 5.1, 5.1, 5.1], "RPBE": [-0.07, 0.0, 3.1, 3.1, 3.2]}, {"step": "H2O2* → 2 OH*", "times": "47/2", "rev-vdW-DF2": [-2.84, 0.04, 12.0, 12.1, 12.1], "r²SCAN+rVV10": [-3.21, 0.04, 12.0, 12.0, 12.1], "optB88-vdW": [-2.83, 0.03, 12.0, 12.1, 12.1], "RPBE": [-2.35, 0.1, 11.3, 11.5, 11.6], "bonds_at_the_saddle": "O–O 1.52 Å", "log10_prefactor": 12.4}, {"step": "CH* → C* + H*", "times": "4", "rev-vdW-DF2": [0.28, 1.03, 3.5, 5.2, 6.4], "r²SCAN+rVV10": [0.17, 0.98, 3.9, 5.6, 6.8], "optB88-vdW": [0.35, 1.09, 2.8, 4.6, 5.9], "RPBE": [0.37, 1.1, 2.7, 4.5, 5.9], "bonds_at_the_saddle": "C–H 1.61 Å", "log10_prefactor": 14.2}, {"step": "2 OH* → H2O* + O*", "times": "51/2", "values": "as above"}, {"step": "CHC* + O* → CHCO*", "times": "2", "rev-vdW-DF2": [-0.22, 1.61, -4.2, -1.2, 0.9], "r²SCAN+rVV10": [-0.03, 1.78, -6.0, -2.7, -0.3], "optB88-vdW": [-0.32, 1.57, -3.7, -0.8, 1.3], "RPBE": [-0.56, 1.57, -3.8, -0.9, 1.2], "bonds_at_the_saddle": "C–O 1.90 Å", "log10_prefactor": 13.0}, {"step": "CHCO* → CO* + CH*", "times": "2", "values": "as above"}, {"step": "H2O* → H2O(g)", "times": "51/2", "values": "as above"}, {"step": "C* + O* → CO*", "times": "5", "rev-vdW-DF2": [-0.96, 1.84, -6.1, -2.7, -0.3], "r²SCAN+rVV10": [-0.79, 2.03, -8.2, -4.4, -1.8], "optB88-vdW": [-1.0, 1.84, -6.1, -2.7, -0.3], "RPBE": [-1.24, 1.8, -5.7, -2.4, 0.0], "bonds_at_the_saddle": "C–O 1.86 Å", "log10_prefactor": 13.5}, {"step": "CO* + O* → CO2*", "times": "7", "values": "as above"}, {"step": "CO2* → CO2(g)", "times": "7", "values": "as above"}, {"step": "H* + O* → OH*", "times": "4", "values": "as above"}]}]}, "competing_reactions": {"fastest_steps_of_each_reactant_and_ligand": {"Rh(C2H4)2(acac)*": [{"step": "Rh(C2H4)2(acac)* → Rh(CH3C(O)CHC(CH2)O)(C2H4)2* + H*", "values": "as above"}, {"step": "Rh(C2H4)2(acac)* → Rh(C2H4)(acac)* + C2H4*", "note": "Its top is the highest of several saddles.", "rev-vdW-DF2": [-0.13, 0.38, 9.3, 10.0, 10.4], "r²SCAN+rVV10": [-0.14, 0.44, 8.7, 9.4, 10.0], "optB88-vdW": [-0.09, 0.43, 8.8, 9.6, 10.1], "RPBE": [-0.2, 0.51, 8.0, 8.9, 9.5], "bonds_at_the_saddle": "Rh–C 2.12 Å", "log10_prefactor": 13.3}, {"step": "Rh(C2H4)2(acac)* → Rh(C2H4)2* + acac*", "rev-vdW-DF2": [0.0, 0.45, 9.1, 9.9, 10.5], "r²SCAN+rVV10": [0.02, 0.56, 7.9, 8.9, 9.7], "optB88-vdW": [0.07, 0.45, 9.0, 9.9, 10.5], "RPBE": [-0.17, 0.38, 9.8, 10.5, 11.0], "bonds_at_the_saddle": "Rh–O 2.90 Å", "log10_prefactor": 13.9}, {"step": "Rh(C2H4)2(acac)* → Rh(C2H4)2(acac)(g)", "rev-vdW-DF2": [2.46, 2.46, -6.2, -1.6, 1.6], "r²SCAN+rVV10": [3.12, 3.12, -13.2, -7.4, -3.3], "optB88-vdW": [2.48, 2.48, -6.4, -1.8, 1.4], "RPBE": [-0.47, 0.0, 13.0, 13.1, 13.1], "log10_prefactor": 20.0}], "H2O2*": [{"step": "acac* + H2O2* → Hacac* + OOH*", "note": "Its top isn't a converged saddle, but is held where a learned potential's was.", "rev-vdW-DF2": [-0.15, 0.0, 13.0, 12.9, 12.8], "r²SCAN+rVV10": [-0.07, 0.0, 12.8, 12.7, 12.6], "optB88-vdW": [-0.13, 0.0, 13.0, 13.1, 13.0], "RPBE": [-0.04, 0.06, 12.1, 12.1, 12.1], "log10_prefactor": 12.9}, {"step": "H2O2* → 2 OH*", "values": "as above"}, {"step": "H2O2* → H2O2(g)", "rev-vdW-DF2": [0.63, 0.63, 9.1, 10.2, 10.9], "r²SCAN+rVV10": [0.79, 0.79, 7.4, 8.8, 9.7], "optB88-vdW": [0.66, 0.66, 8.9, 9.9, 10.7], "RPBE": [0.07, 0.07, 13.0, 13.1, 13.1], "log10_prefactor": 15.7}], "C2H4*": [{"step": "C2H4* → CH2CH* + H*", "values": "as above"}, {"step": "C2H4* → C2H4(g)", "rev-vdW-DF2": [1.26, 1.26, 3.3, 5.4, 6.9], "r²SCAN+rVV10": [1.49, 1.49, 0.7, 3.3, 5.1], "optB88-vdW": [1.23, 1.23, 3.6, 5.7, 7.2], "RPBE": [0.51, 0.51, 11.2, 12.0, 12.5], "log10_prefactor": 16.5}, {"step": "C2H4* → 2 CH2*", "rev-vdW-DF2": [0.23, 1.23, 0.4, 2.6, 4.1], "r²SCAN+rVV10": [0.11, 1.25, 0.2, 2.4, 3.9], "optB88-vdW": [0.42, 1.32, -0.6, 1.7, 3.4], "RPBE": [0.47, 1.39, -1.3, 1.1, 2.8], "bonds_at_the_saddle": "C–C 1.97 Å", "log10_prefactor": 13.4}], "acac*": [{"step": "acac* + H2O2* → Hacac* + OOH*", "values": "as above"}, {"step": "acac* → CH3C(O)CHC(CH2)O* + H*", "rev-vdW-DF2": [-0.29, 0.39, 10.5, 11.1, 11.4], "r²SCAN+rVV10": [-0.41, 0.32, 11.2, 11.6, 11.9], "optB88-vdW": [-0.25, 0.46, 9.8, 10.4, 10.9], "RPBE": [-0.26, 0.43, 10.1, 10.7, 11.2], "bonds_at_the_saddle": "C–H 1.42 Å", "log10_prefactor": 14.5}, {"step": "acac* + O* → CH3C(O)CHC(CH2)O* + OH*", "rev-vdW-DF2": [0.0, 1.11, 3.2, 5.0, 6.3], "r²SCAN+rVV10": [-0.12, 1.1, 3.3, 5.1, 6.4], "optB88-vdW": [0.01, 1.17, 2.5, 4.4, 5.8], "RPBE": [0.04, 1.17, 2.6, 4.5, 5.9], "bonds_at_the_saddle": "C–H 1.43 Å, H–O 1.35 Å", "log10_prefactor": 14.8}]}, "the_precursor_alone": {"about": "One dose and purge of the precursor on the clean face at 400 °C, in rev-vdW-DF2's simulation.", "gases_given_off_less_taken_up_per_nm2": {"H2(g)": 11, "CO(g)": 4.7, "C2H4(g)": 3.1, "Rh(C2H4)2(acac)(g)": -2.4, "C2H2(g)": 0.052, "CH2CO(g)": 0.022}, "left_on_each_nm2": {"C2*": 4.1, "C*": 1.8, "CHC*": 0.056}, "one_of_its_routes": "Rh(C2H4)2(acac)(g) → Rh(s) + 2 C2H4(g) + 2 CO(g) + 7/2 H2(g) + 3/2 C2*", "steps": [{"step": "Rh(C2H4)2(acac)(g) → Rh(C2H4)2(acac)*", "values": "as above"}, {"step": "Rh(C2H4)2(acac)* → Rh(C2H4)2* + acac*", "values": "as above"}, {"step": "acac* → CH3C(O)CHC(CH2)O* + H*", "values": "as above"}, {"step": "CH3C(O)CHC(CH2)O* → CH2C(O)CHC(CH2)O* + H*", "values": "as above"}, {"step": "CH2C(O)CHC(CH2)O* → CH2C(O)CHC(CH)O* + H*", "values": "as above"}, {"step": "CH2C(O)CHC(CH)O* → CH2C(O)CHCO* + CH*", "values": "as above"}, {"step": "Rh(C2H4)2* → Rh(C2H4)* + C2H4*", "values": "as above"}, {"step": "CH2C(O)CHCO* → CH2C(CH)O* + CO*", "values": "as above"}, {"step": "CH2C(CH)O* → CH2C(C)O* + H*", "values": "as above"}, {"step": "CH2C(C)O* → CH2CO* + C*", "values": "as above"}, {"step": "Rh(C2H4)* → Rh* + C2H4*", "values": "as above"}, {"step": "CH2CO* → CHCO* + H*", "values": "as above"}, {"step": "CHCO* → CO* + CH*", "values": "as above"}, {"step": "C2H4* → C2H4(g)", "times": "2", "values": "as above"}, {"step": "CO* → CO(g)", "times": "2", "rev-vdW-DF2": [2.1, 2.1, -5.7, -1.9, 0.7], "r²SCAN+rVV10": [2.3, 2.3, -7.8, -3.7, -0.8], "optB88-vdW": [2.0, 2.0, -4.6, -1.0, 1.5], "RPBE": [1.58, 1.58, -0.2, 2.7, 4.6], "log10_prefactor": 16.6}, {"step": "CH* → C* + H*", "times": "1/2", "values": "as above"}, {"step": "CH* + C* → CHC*", "times": "3/2", "rev-vdW-DF2": [0.45, 1.33, -1.1, 1.3, 3.1], "r²SCAN+rVV10": [0.57, 1.42, -2.1, 0.5, 2.4], "optB88-vdW": [0.45, 1.31, -1.0, 1.5, 3.2], "RPBE": [0.42, 1.3, -0.8, 1.6, 3.3], "bonds_at_the_saddle": "C–C 2.29 Å", "log10_prefactor": 13.0}, {"step": "CHC* → C2* + H*", "times": "3/2", "rev-vdW-DF2": [0.56, 1.32, 0.6, 2.9, 4.5], "r²SCAN+rVV10": [0.49, 1.31, 0.7, 2.9, 4.5], "optB88-vdW": [0.6, 1.36, 0.2, 2.6, 4.2], "RPBE": [0.59, 1.35, 0.3, 2.6, 4.2], "bonds_at_the_saddle": "C–H 1.63 Å", "log10_prefactor": 14.5}, {"step": "2 H* → H2*, with no saddle by assumption", "times": "7/2", "note": "Many starts of H2* fell apart as they relaxed on the learned potential PET-MAD, so the simulation lets it split and rejoin with no saddle, beside any path that has one. DFT didn't test that.", "reaction_energy_eV": {"rev-vdW-DF2": 0.57, "r²SCAN+rVV10": 0.62, "optB88-vdW": 0.53, "RPBE": 0.53}}, {"step": "H2* → H2(g)", "times": "7/2", "rev-vdW-DF2": [0.47, 0.47, 9.4, 10.2, 10.7], "r²SCAN+rVV10": [0.65, 0.65, 7.4, 8.6, 9.3], "optB88-vdW": [0.39, 0.39, 10.3, 10.9, 11.3], "RPBE": [0.22, 0.22, 12.0, 12.3, 12.6], "log10_prefactor": 14.3}, {"step": "Rh* → Rh(s)", "values": "as above"}]}, "by_thermodynamics": {"about": "Each reactant's most favourable overall reaction by itself or with the film, whatever its rate, among the calculated solids and this network's gases, by rev-vdW-DF2's free energy at 300 °C.", "Rh(C2H4)2(acac)": {"reaction": "Rh(C2H4)2(acac)(g) → Rh(s) + 17/4 C(s) + CO2(g) + 15/4 CH4(g)", "electronic energy, and free energy at 200, 300 and 400 °C with each gas at 1 bar, in eV": {"rev-vdW-DF2": [-3.92, -6.36, -6.82, -7.26], "r²SCAN+rVV10": [-3.89, -6.33, -6.79, -7.23], "optB88-vdW": [-3.87, -6.32, -6.78, -7.22], "RPBE": [-3.81, -6.25, -6.71, -7.15]}, "agreement": "The functionals agree on the sign at 300 °C, where they differ by up to 0.11 eV, or 2% of its mean size."}, "H2O2": {"reaction": "1/2 Rh(s) + H2O2(g) → 1/2 RhO2(s) + H2O(g)", "electronic energy, and free energy at 200, 300 and 400 °C with each gas at 1 bar, in eV": {"rev-vdW-DF2": [-2.43, -2.3, -2.27, -2.24], "r²SCAN+rVV10": [-2.66, -2.53, -2.5, -2.47], "optB88-vdW": [-2.54, -2.41, -2.38, -2.35], "RPBE": [-2.05, -1.92, -1.89, -1.86]}, "agreement": "The functionals agree on the sign at 300 °C, where they differ by up to 0.61 eV, or 27% of its mean size."}}, "decomposition_in_the_gas": {"method": "Single points in Gaussian bases in our DFT code, on PBE0-D3(BJ) structures, for the single steps that a search with the learned potential OrbMol-v2 found likeliest. Saddles have transition-state theory's rates, and bonds that break without one a ceiling, from rejoining at every collision. The rates are for 10 Pa of the vapour in 100 Pa of N2, and are forward ones alone, so less is lost where the products rejoin. Surfaces, chains and routes of several steps aren't counted, and can be far faster. Against 5 measured rates of silanes' and aluminium alkyls' eliminations at high pressure, the rates were off by a mean factor of 18.1 in ωB97M-V, 19.8 in PBE0-D3(BJ) and 86.0 in r²SCAN-D4. As free-energy barriers, in ωB97M-V, 8 differences between them of over 0.2 eV (0.68 on average) were 29% off, and 100% had the right sign. So ωB97M-V missed our pass mark (tenfold, with differences under 50% off and 85% right in sign). No transition metal's rate was checked, nor the slowing at low pressure. These rates aren't in the simulation.", "Rh(C2H4)2(acac)": {"fastest_at_400_°C": "Rh(C2H4)2(acac) → Rh(C2H4)(acac) + C2H4", "log10 of a ceiling on the calculated channels' forward rate per second at 200, 300 and 400 °C": {"ωB97M-V": [1.4, 4.4, 6.1], "PBE0-D3(BJ)": [0.0, 3.3, 5.5], "r²SCAN-D4": [-1.6, 2.0, 4.5], "ωB97M(2)": [-1.4, 2.2, 4.6], "CCSD(T)": [-1.0, 2.5, 4.9]}}, "H2O2": {"fastest_at_400_°C": "H2O2 → 2 OH", "doubts": ["The total lacks H2O2 → H2 + O2, which has no rate but may be faster."], "log10 of a ceiling on the calculated channels' forward rate per second at 200, 300 and 400 °C": {"ωB97M-V": [-11.9, -8.1, -5.5], "PBE0-D3(BJ)": [-11.1, -7.5, -4.9], "r²SCAN-D4": [-10.5, -7.0, -4.5], "ωB97M(2)": [-12.1, -8.3, -5.6], "CCSD(T)": [-11.5, -7.8, -5.2]}}}}, "simulated_growth": {"about": "Simulated every 25 °C. Growth is the metal's atoms a nm² in the last cycle, and counts from 0.15. It's unlimited, as in chemical vapour deposition, if it's over 30 or if a dose of the precursor by itself still deposits over a quarter as much after 200 to 1,900 s of it, on the shared steps, which lack any traps or routes that this cycle's add. That deposit may then still be changing, by tenfold or more. What one reactant deposits otherwise is named at about that share, and etching is a net loss of the metal. Such rates assume an endless supply of gas. Self-limited growth needn't be saturated, since the cycle may clear the residues that stop a reactant by itself. A window is where growth is self-limited, the metal's share of the deposit is within 9 at.% of the film's, the precursor doesn't go on depositing with its residues, and no foreign solid is named. One is named only if it's favoured at the end of every dose (in unlimited growth, of the precursor's), among the elements and the incomplete set of compounds, nearly all binary, that were calculated. The face also has to hold over one atom a nm² of each of its foreign elements, even if only in whole ligands, so a solid may be favoured within a window too. Of several, the one that gains most for each of its atoms is named, though another may be more stable. All four functionals put every checked deposition from a halide, a carbonyl or RuO4 too far uphill, by about half of its enthalpy's mean size, so a lack of growth, or etching, may be false even where they agree.", "doubt": "The precursor's carbon has no sink in the model's main runs, so any that stays shuts the face, and limits the growth by assumption. A lack of deposition by the precursor alone, or a window's upper end, is therefore no sign that it's stable. In the other limit, if its carbon can also become graphite with no barrier, which may be too easy, the precursor alone first goes on depositing at 150 °C in rev-vdW-DF2. Only bare C atoms and chains become graphite, so any other fragments can jam the face, and delay that by over 100 K. Whether rev-vdW-DF2 has a window rests on which adsorbates are assumed to crowd each other.", "rev-vdW-DF2": {"outcomes": {"50 to 100 °C": "no growth of Rh, with solid C favoured", "125 to 175 °C": "self-limited growth, with solid C favoured", "200 to 650 °C": "self-limited growth"}, "°C": [100, 150, 200, 250, 300, 350, 400], "Rh in a cycle": [0.061, 1.2, 1.7, 1.7, 2.5, 3.2, 3.5], "Rh from the precursor alone, with no sink for its carbon": [0, 0, 0, 0, 0, 0, 0], "Rh from the precursor alone, if its residues can form solids, and its carbon graphite, with no barrier": [0.028, 0.38, 3.2, 44, 410, 2700, 13000], "C left in broken ligands by its first dose": [14, 13, 10, 9.7, 10, 10, 10], "at_100_°C_where_the_cycles_give_no_growth": {"left_on_each_nm2": {"O*": 8.6, "CH3C*": 4.9, "CH*": 3.0, "H*": 0.098}, "most_limiting_step": "CH3C* + O* → CH3CO*, in the dose and purge of H2O2. Its barrier on the bare face is 1.68 eV. Made ten times faster both ways, it raises the growth a few cycles later from 0.061 to 0.18, the most of 39 tried that pile up no residue. Over the last 20 of 200 more cycles the mean growth is 0.2 with that haste, and 0.061 without."}}, "r²SCAN+rVV10": {"outcomes": {"50 to 150 °C": "no growth of Rh, with solid C favoured", "175 to 225 °C": "self-limited growth, with solid C favoured", "250 to 650 °C": "self-limited growth"}, "°C": [100, 150, 200, 250, 300, 350, 400], "Rh in a cycle": [0, 0.087, 1.6, 2.1, 2.1, 2.8, 3.4], "Rh from the precursor alone, with no sink for its carbon": [0, 0, 0, 0, 0, 0.0064, 0.0066], "Rh from the precursor alone, if its residues can form solids, and its carbon graphite, with no barrier": [0.016, 0.027, 1.5, 25, 250, 1800, 8900], "C left in broken ligands by its first dose": [16, 15, 12, 12, 11, 11, 12], "at_150_°C_where_the_cycles_give_no_growth": {"left_on_each_nm2": {"O*": 7.9, "CH3C*": 6.4, "CH*": 1.6, "H*": 0.85}, "most_limiting_step": "CH3C* + O* → CH3CO*, in the dose and purge of H2O2. Its barrier on the bare face is 1.79 eV. Made ten times faster both ways, it raises the growth a few cycles later from 0.087 to 0.74, the most of 34 tried that pile up no residue. Over the last 20 of 200 more cycles the mean growth is 0.74 with that haste, and 0.087 without."}}, "optB88-vdW": {"outcomes": {"50 to 100 °C": "no growth of Rh, with solid C favoured", "125 to 150 °C": "self-limited growth, with solid C favoured", "175 to 650 °C": "self-limited growth"}, "°C": [100, 150, 200, 250, 300, 350, 400], "Rh in a cycle": [0.12, 2.0, 2.5, 2.2, 3.1, 4.0, 4.4], "Rh from the precursor alone, with no sink for its carbon": [0, 0, 0, 0.0062, 0.011, 0.013, 0.017], "Rh from the precursor alone, if its residues can form solids, and its carbon graphite, with no barrier": [0.0087, 0.78, 13, 170, 1400, 8500, 39000], "C left in broken ligands by its first dose": [15, 13, 12, 11, 11, 11, 11], "at_100_°C_where_the_cycles_give_no_growth": {"left_on_each_nm2": {"O*": 8.6, "CH3C*": 3.9, "CH3C(O)O*": 1.9, "CH*": 1.5}, "most_limiting_step": "C2H2* + O* → CHCHO*, in the dose and purge of H2O2. Its barrier on the bare face is 1.52 eV. Made ten times faster both ways, it raises the growth a few cycles later from 0.12 to 0.24, the most of 40 tried that pile up no residue. Over the last 20 of 200 more cycles the mean growth is 0.23 with that haste, and 0.12 without."}}, "RPBE": {"outcomes": {"50 to 125 °C": "no growth of Rh", "150 to 300 °C": "no growth of Rh, with solid RhO2 favoured", "325 to 425 °C": "no growth of Rh", "450 to 650 °C": "etching"}, "°C": [100, 150, 200, 250, 300, 350, 400], "Rh in a cycle": [0, 0, 0, 0, 0, -0.022, -0.084], "Rh from the precursor alone, with no sink for its carbon": [0, 0, 0, 0, 0, 0, 0], "Rh from the precursor alone, if its residues can form solids, and its carbon graphite, with no barrier": [0, 0, 0, 0, 0, 0, 0], "C left in broken ligands by its first dose": [0, 0, 0, 0, 0, 0, 0], "at_400_°C_where_the_cycles_give_no_growth": {"left_on_each_nm2": {"O*": 7.9}}}, "rev-vdW-DF2, if every adsorbate crowds every other": {"50 to 150 °C": "no growth of Rh, with solid C favoured", "175 to 425 °C": "no growth of Rh, with solid RhO2 favoured", "450 to 650 °C": "self-limited growth"}}, "one_simulated_cycle": {"about": "Cycle 3 of rev-vdW-DF2's simulation at 300 °C, on each nm². Only the largest amounts are given.", "doses": [{"dose": "Rh(C2H4)2(acac)", "gases_given_off_less_taken_up": {"H2(g)": 9.9, "CO(g)": 3.9, "CO2(g)": 3.8, "C2H4(g)": 2.8, "Rh(C2H4)2(acac)(g)": -2.5, "H2O(g)": 1.5, "C2H2(g)": 0.0062}, "left_after_its_purge": {"CH*": 1.8, "C*": 1.8, "C2*": 1.4, "CHC*": 1.3, "O*": 0.52}}, {"dose": "H2O2", "gases_given_off_less_taken_up": {"H2O(g)": 86, "H2O2(g)": -86, "O2(g)": 30, "CO2(g)": 8.9, "H2(g)": 1.2, "CO(g)": 0.0069}, "left_after_its_purge": {"O*": 8.6}}]}, "simulated_window_up_to_400_°C": {"rev-vdW-DF2": "200 to 400 °C", "r²SCAN+rVV10": "250 to 400 °C", "optB88-vdW": "175 to 400 °C", "RPBE": "none", "agreement": "The functionals disagree on whether there is one.", "rev-vdW-DF2, if every adsorbate crowds every other": "none", "rev-vdW-DF2, if the steps whose tops weren't found have no barrier": "200 to 400 °C", "what the precursor's own deposition leaves of each window if its carbon can also become graphite with no barrier": {"rev-vdW-DF2": "none", "r²SCAN+rVV10": "none", "optB88-vdW": "none"}, "caveat": "Within rev-vdW-DF2's window, a long dose of the precursor by itself favours solid C. It might go on decomposing on that solid, which the model can't show, so a real window may end far lower.", "solids_within_a_cycle": "At 300 °C rev-vdW-DF2 favours solid C after Rh(C2H4)2(acac), by 1.03 eV an atom; and RhO2 after H2O2, by 0.09 eV an atom. The model keeps such atoms on top, for another dose to remove, so a real film may be less pure, or that solid.", "self-limited growth, without the window's other conditions": {"rev-vdW-DF2": "125 to 400 °C", "r²SCAN+rVV10": "175 to 400 °C", "optB88-vdW": "125 to 400 °C", "RPBE": "none"}}}